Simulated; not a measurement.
{"formula": "Mg4Ta2O9", "space_group": "P-3c1", "property": "point defect", "of": {"defect": "Li on Mg's site", "site": ["Mg", "4d", "1/3", "2/3", 0.3094]}, "method": {"name": "DD-RSH-CAM supercell at one k-point, with the atoms relaxed from where r²SCAN left them after a search in PBEsol, and corrected for its size, with r²SCAN's changes of energy in a larger supercell of 270 atoms", "program": "VASP 6.6.1, with our DFT code for the band gap and the permittivities, and pydefect 0.10.1 for the correction", "known_error": "Four deep acceptors' levels were 0.4 to 1.2 eV deeper than measured; those tests had no larger supercell and no relaxation in the hybrid."}, "notes": ["This Li has no valence electron left to give once the defect's charge is −1, so at +1 the further holes are on the host's atoms. Only the nearest neighbours are listed, so longer bonds may be left out. An element's sites are numbered in the order in which the structure lists them.", "The remaining notes are on the crystal's structure and ground state.", "In a wide-gap oxide of Ti, V, Nb, Ta, Mo or W, the gap in r²SCAN is typically 0 to 15% below the measured edge of absorption, by our tests."], "caution": "Some of these results are doubtful; see the notes after them.", "structure": {"cell": {"a": 5.156, "c": 14.03}, "sites": [["Mg", "4d", "1/3", "2/3", 0.0162], ["Mg", "4d", "1/3", "2/3", 0.3094], ["Ta", "4c", 0, 0, 0.1426], ["O", "6f", 0.2885, 0, 0.25], ["O", "12g", 0.0287, 0.3467, 0.9153]], "relaxed_in": "r²SCAN", "starting_structure": "a measured one from the Crystallography Open Database"}, "values": {"host_band_gap_eV": 7.87, "stable_charges": [2, 1, 0, -1], "transition_levels": [{"charges": "+2/+1", "above_valence_band_eV": 1.36, "below_conduction_band_eV": 6.51}, {"charges": "+1/0", "above_valence_band_eV": 1.88, "below_conduction_band_eV": 5.99}, {"charges": "0/-1", "above_valence_band_eV": 2.19, "below_conduction_band_eV": 5.68}], "capture_of_a_carrier": {"charge_before": 0, "captures": "electron", "zero_phonon_line_eV": 5.68, "relaxation_energy_eV": 1.87, "mean_phonon_energy_meV": 60, "huang_rhys_factor": 31.4, "classical_barrier_to_nonradiative_capture_eV": 1.94, "emission_peak_if_radiative_eV": 3.81, "emission_width_at_300_K_eV": 0.87}}, "ground_state": {"method": "r²SCAN", "program": "our DFT code", "energy_above_hull_meV_per_atom": 0, "magnetic_order": "none"}, "notes_on_the_results": {"notes": ["Charges from +3 to −1 were calculated, in a supercell of 120 atoms whose images lie 10.3 Å apart. There, at one mean-value k-point, away from Γ, VASP relaxed 45 defect structures with PBEsol, and then, with r²SCAN, the best at each charge that the defect held. A relaxation stops, often at its first step in the second functional, once it is predicted to gain under 4 meV more in the first or 8 meV in the second, and that gain is counted. One that runs out of steps may have up to 50 meV left. The size correction (after Kumagai and Oba) uses a static permittivity of 11.4 to 12.9 by axis. Each of two sites of Mg had its own search through the charges. The numbers here are for the site Mg2, on which the defect costs least in r²SCAN, to within 0.05 eV, at a charge of 0.", "VASP then relaxed the perfect cell and five of the defect's structures in DD-RSH-CAM, on the same lattice. The perfect cell's atoms moved by up to 0.02 Å, which gained 0.41 eV, and the defect's structures were given the same moves beforehand. The valence-band top is the perfect cell's highest level, moved by r²SCAN's step from its k-point to the true top. The gap of 7.87 eV is DD-RSH-CAM's by our DFT code on r²SCAN's structure, plus the 0.18 eV by which relaxing widened it at the cell's k-point. These values leave out spin–orbit coupling, which narrows the ground state's gap by 0.06 eV. DD-RSH-CAM's share of exact exchange falls from 100% at short range to 28% at long range, which is the inverse of the crystal's electronic permittivity, and is half way between at 0.3 Å. Where a band edge is made of d levels whose shell isn't full, DD-RSH-CAM's gap can be far too wide: by 1 to 3 eV in the monoxides from MnO to NiO (Liu et al., 2020, J. Phys.: Condens. Matter 32, 015502). In our tests it is 0.7 eV too wide in TiO₂, whose shell is empty, and in LiCoO₂, whose cobalt has no moment, it is 6.5 eV where HSE06 gives 4.2.", "With r²SCAN, VASP also relaxed the states that are stable or nearly so in a larger supercell, of 270 atoms whose images lie 15.5 Å apart, and corrected them likewise. That changed their energies by 0.00 eV at +2, +0.03 eV at +1, +0.08 eV at 0 and −0.02 eV at −1. DD-RSH-CAM wasn't run in that cell, and its energies at those charges are given the same changes. A still larger cell might move a level by up to as much again, either way.", "As the Fermi level rises through the gap, the defect's charge goes from +2 to +1, then 0, then −1. (+2/+1) lies 1.36 eV above the valence-band top and 6.51 eV below the conduction-band bottom. (+1/0) lies 1.88 eV above the valence-band top and 5.99 eV below the conduction-band bottom. (0/−1) lies 2.19 eV above the valence-band top and 5.68 eV below the conduction-band bottom.", "Counting from the valence-band top, the study from r²SCAN's energies, in HSE06's gap of 6.0 eV, has (+1/0) unsettled at 0.22 eV; (0/−1) at 1.44 eV. That puts (0/−1) 4.51 eV below HSE06's conduction-band bottom. That study's energy at a charge of 0 isn't plain r²SCAN's, whose self-interaction tends to spread a carrier. The trapped hole's energy is taken from its orbital, as calculated in the same structure without that carrier.", "At a charge of −1, it has 6 O at 1.99 to 2.43 Å, where Mg had 6 O at 2.03 to 2.20 Å. At a charge of 0, with one unpaired electron and 74% of the atoms' spin on one O, it has 5 O at 1.96 to 2.39 Å, where Mg had 6 O at 2.03 to 2.20 Å (of which 1 O is now 2.46 Å away), and lies 0.3 Å off the site. At a charge of +1, it has 5 O at 1.92 to 2.20 Å, where Mg had 6 O at 2.03 to 2.20 Å (of which 1 O is now 2.65 Å away), and lies 0.3 Å off the site, and one O atom has moved 1.1 Å off its site, and two O have formed a bond of 1.46 Å. At a charge of +2, with one unpaired electron and 82% of the atoms' spin on one O, it has 4 O at 1.86 to 2.04 Å, where Mg had 6 O at 2.03 to 2.20 Å (of which 2 O are now 2.51 to 2.70 Å away), and lies 0.5 Å off the site, and one O atom has moved 1.5 Å off its site, and two O have formed a bond of 1.43 Å.", "The defect's own relaxation in DD-RSH-CAM gained 0.60 eV at +2, 0.12 eV at +1, 0.11 eV at 0 and 0.01 eV at −1. With self-interaction taken out, the study in r²SCAN traps a hole 1.44 eV from the valence-band top, at a charge of 0. Methods can differ by half an eV or more on such a carrier, even on one structure.", "At a charge of 0 the defect can capture an electron from the conduction-band bottom, which frees 5.68 eV. The atoms then move, by 3.0 amu^½ Å in mass-weighted distance, and give 1.87 eV to phonons, so the emission peaks at 3.81 eV. Of that relaxation, 0.37 eV is the correction for the cell's size, mostly for the ions' polarisation beyond it. The motion and its forces are only those within the cell. By the forces that set off that motion, the phonons' mean energy is 60 meV, and so the Huang–Rhys factor is 31. That makes the band 0.79 eV wide at half its height in the cold, and 0.87 eV at 300 K. The two states' parabolas cross 1.9 eV up, which is the classical barrier to capture without light. Any error in DD-RSH-CAM's gap passes into these energies. Stiff modes rule the phonons' mean energy, so the Huang–Rhys factor is a lower bound. This hybrid's light wasn't checked against measurement.", "The levels on the other site are only for information, and are from r²SCAN's energies in the first supercell, counted from HSE06's valence-band top. On Mg1 it costs 0.04 eV more in mid-gap, and has (+1/0) unsettled at 0.46 eV; (0/−1) at 1.19 eV.", "In the study in r²SCAN, the last hole at a charge of +2 and +1 is bound hardly more deeply, if at all, than one that traps itself in the perfect crystal, which gains 0.86 eV with its self-interaction avoided. So it may belong or pass to the host, and those charges may not be stable."]}, "run_times": {"this_property": ["Our DFT code, r²SCAN DFPT permittivity and Born charges with their ground state (30 atoms, 36 k-points, further k-points of its own for the field's response): 14 s on 16 vCPUs (AMD EPYC).", "Our DFT code, RPA@r²SCAN dielectric matrix at one q-point with its ground state (30 atoms, 4 k-points, 1,347 empty bands, 150 eV screening cutoff): 45 s on 16 vCPUs (AMD EPYC).", "Our DFT code, DD-RSH-CAM single point (30 atoms, 36 k-points): 60 s on 16 vCPUs (AMD EPYC).", "Our DFT code, DD-RSH-CAM's screened stand-in single point with band energies (30 atoms, 36 k-points, bands at 3 k-points): 2.3 min on 16 vCPUs (Intel Xeon).", "Our DFT code, HSE06 single point with band energies (30 atoms, 36 k-points, bands at 3 k-points): 1.7 min on 16 vCPUs (AMD EPYC).", "Our DFT code, r²SCAN single point with band energies (30 atoms, 72 k-points, bands at 4 k-points): 19 s on 4 vCPUs (Intel Xeon 6975P-C).", "Our DFT code, r²SCAN DFPT Γ-point phonons, permittivity and Born charges with their ground state (30 atoms, 36 k-points, further k-points of its own for the field's response): 61 s on 16 vCPUs (AMD EPYC).", "pydefect, finite-size charge corrections, 66 runs: 2 to 5 s each on 4 vCPUs (AMD EPYC), summing to 2.9 min.", "Its runs, timed or not, include those on the perfect crystal, and the semilocal search for the defect's structures."]}}